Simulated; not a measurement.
{"formula": "ScPd4Au3", "space_group": "I4/mmm", "property": "band gap", "method": {"name": "HSE06, without phonons or spin–orbit coupling", "program": "dft", "known_error": "In our tests HSE06 closed several narrow gaps, of up to 0.3 eV, and an optical one of 0.75 eV. A zero can also be false where the real crystal has a lower symmetry."}, "structure": {"cell": {"a": 4.131, "c": 15.26}, "sites": [["Sc", "2a", 0, 0, 0], ["Pd", "8g", 0, 0.5, 0.1228], ["Au", "2b", 0, 0, 0.5], ["Au", "4e", 0, 0, 0.2521]], "relaxed_in": "r²SCAN", "starting_structure": "a calculated one from the Alexandria database"}, "values": {"band_gap_eV": 0.0, "band_gap_with_spin_orbit_eV": null}, "ground_state": {"method": "r²SCAN", "program": "dft", "energy_above_hull_meV_per_atom": 9, "band_gap_eV": 0.0, "band_gap_with_spin_orbit_eV": 0.0, "magnetic_order": "none"}, "notes_on_the_results": {"notes": ["HSE06 with spin–orbit coupling wasn't run, since so plain a metal would have no gap with it either."]}, "run_times": {"this_property": ["HSE06 single point with band energies (8 atoms, 147 k-points, bands at 11 k-points): 21 s on 16 vCPUs (AMD EPYC)."]}}